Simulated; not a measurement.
{"series": "Guests making the same hops into vacancies of amorphous Zr₆₁Ni₃₉: hop 4, between sites of Zr", "what_changes": "the guest", "about": "These values are gathered from the members' own records, and the series may have further members that aren't given here. A pair of members is compared in the methods that have both. The methods disagree on it if two put it in opposite orders, each by more than any stated margin, and it's otherwise too close to tell if one is within that margin. Signs are counted likewise. A percentage is null where the mean size is within the margin. Agreement between methods doesn't show that they're right.", "quantities": [{"quantity": "the energy of putting the guest on that site, against both elements, in eV", "methods_and_checks": ["Plane-wave PAW DFT, on paths that a learned potential proposed, in cells of 100 to 120 atoms that learned potentials quenched. The other methods are single points on them, and PBEsol's and RPBE's are scaled to their own volumes. This missed its check. In 14 cases in glasses of metals alone, changes between guests in the main method's mean activation over the host's own atom were set against those in measured activation energies of diffusion (Hahn et al., 1987; Dörner and Mehrer, 1991; Sharma et al., 1994; Faupel et al., 2003). They were off by a mean of 0.28 eV, or 99% of their measured size, and 3 of the 6 over 0.3 eV had the right sign. No barrier, binding, substitution energy or vacancy's energy was checked by itself. Sites differ, and one guest's barriers in one host scatter by a median 60% of their mean."], "members": [{"member": "Al", "r²SCAN": -0.45, "PBEsol": -0.24, "RPBE": -0.34}, {"member": "Cu", "r²SCAN": 0.89, "PBEsol": 1.04, "RPBE": 0.84}, {"member": "Sb", "r²SCAN": -0.6, "PBEsol": -0.45, "RPBE": -0.34}, {"member": "Au", "r²SCAN": -0.11, "PBEsol": 0.03, "RPBE": -0.02}], "agreement": {"margin": 0.05, "all methods": {"on_each_member's_sign": {"agree": 3, "disagree": 0, "too_close_to_tell": 1}, "on_each_pair's_order": {"agree": 5, "disagree": 0, "too_close_to_tell": 1}}, "PBEsol against r²SCAN": {"on_each_member's_sign": {"agree": 3, "disagree": 0, "too_close_to_tell": 1}, "on_each_pair's_order": {"agree": 6, "disagree": 0}, "mean_difference": 0.163, "mean_absolute_difference_as_percent_of_the_mean_size": 31.7, "mean_absolute_difference_in_changes_between_members_as_percent_of_their_mean_size": 4.4}, "RPBE against r²SCAN": {"on_each_member's_sign": {"agree": 3, "disagree": 0, "too_close_to_tell": 1}, "on_each_pair's_order": {"agree": 5, "disagree": 0, "too_close_to_tell": 1}, "mean_difference": 0.102, "mean_absolute_difference_as_percent_of_the_mean_size": 24.9, "mean_absolute_difference_in_changes_between_members_as_percent_of_their_mean_size": 19.8}}}, {"quantity": "the hop's barrier, in eV", "methods_and_checks": ["Plane-wave PAW DFT, on paths that a learned potential proposed, in cells of 100 to 120 atoms that learned potentials quenched. The other methods are single points on them, and PBEsol's and RPBE's are scaled to their own volumes. This missed its check. In 14 cases in glasses of metals alone, changes between guests in the main method's mean activation over the host's own atom were set against those in measured activation energies of diffusion (Hahn et al., 1987; Dörner and Mehrer, 1991; Sharma et al., 1994; Faupel et al., 2003). They were off by a mean of 0.28 eV, or 99% of their measured size, and 3 of the 6 over 0.3 eV had the right sign. No barrier, binding, substitution energy or vacancy's energy was checked by itself. Sites differ, and one guest's barriers in one host scatter by a median 60% of their mean."], "members": [{"member": "Al", "note": "Its record lists a doubt.", "r²SCAN": 1.72, "PBEsol": 1.74, "RPBE": 1.46}, {"member": "Cu", "note": "Its record lists a doubt.", "r²SCAN": 0.87, "PBEsol": 0.92, "RPBE": 0.76}, {"member": "Sb", "note": "Beside this guest, a host atom (Ni) moved into the vacancy, so the guest doesn't make this hop."}, {"member": "Au", "note": "Its record lists a doubt.", "r²SCAN": 1.62, "PBEsol": 1.72, "RPBE": 1.32}], "agreement": {"margin": 0.05, "all methods": {"on_each_member's_sign": {"agree": 3, "disagree": 0}, "on_each_pair's_order": {"agree": 2, "disagree": 0, "too_close_to_tell": 1}}, "PBEsol against r²SCAN": {"on_each_member's_sign": {"agree": 3, "disagree": 0}, "on_each_pair's_order": {"agree": 2, "disagree": 0, "too_close_to_tell": 1}, "mean_difference": 0.0567, "mean_absolute_difference_as_percent_of_the_mean_size": 4.0, "mean_absolute_difference_in_changes_between_members_as_percent_of_their_mean_size": 9.4}, "RPBE against r²SCAN": {"on_each_member's_sign": {"agree": 3, "disagree": 0}, "on_each_pair's_order": {"agree": 3, "disagree": 0}, "mean_difference": -0.223, "mean_absolute_difference_as_percent_of_the_mean_size": 15.9, "mean_absolute_difference_in_changes_between_members_as_percent_of_their_mean_size": 22.4}}}]}